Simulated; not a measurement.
{"formula": "Y6Rh2O", "space_group": "P2_1/c", "property": "electric field gradients and quadrupole couplings", "method": {"name": "r²SCAN", "program": "dft", "known_error": "These runs use the DFT code's usual PAW data, as the ground state did."}, "notes": ["The gradients are for atoms at rest. Vzz is the tensor's principal value of largest size. A coupling is the size of eQVzz/h, for the isotope's tabulated quadrupole moment Q (Stone, IAEA, INDC(NDS)-0833, 2021). A site's number counts its element's sites in the structure's order.", "The gradients are those of the magnetic state, whose order, uneven filling of the orbitals or slight distortion can give a site a gradient or an asymmetry that the structure's symmetry forbids. Where it makes a site's atoms differ, the largest is given. An NQR line leaves out the hyperfine field of that order, which would split it."], "caution": "Some of these results are doubtful; see the notes after them.", "structure": {"cell": {"a": 6.369, "b": 7.007, "c": 11.312, "beta": 122.74}, "sites": [["Y", "4e", 0.1194, 0.0385, 0.2439], ["Y", "4e", 0.2384, 0.6827, 0.0638], ["Y", "4e", 0.3723, 0.173, 0.0598], ["Rh", "4e", 0.3017, 0.1054, 0.757], ["O", "2a", 0, 0, 0]], "relaxed_in": "r²SCAN", "starting_structure": "a calculated one from the Alexandria database"}, "values": {"sites": {"Y1": {"Vzz_1e21_V_per_m2": 3.6, "asymmetry": 0.95}, "Y2": {"Vzz_1e21_V_per_m2": 5.05, "asymmetry": 0.7}, "Y3": {"Vzz_1e21_V_per_m2": 3.94, "asymmetry": 0.74}, "Rh": {"Vzz_1e21_V_per_m2": 10.8, "asymmetry": 0.35}, "O": {"Vzz_1e21_V_per_m2": -1.06, "asymmetry": 0.76, "Vzz_axis": "at 20° to its shortest bond (to Y)", "isotope": "17O", "quadrupole_coupling_size_MHz": 0.657, "highest_NQR_line_MHz": 0.181}}}, "ground_state": {"method": "r²SCAN", "program": "dft", "energy_above_hull_meV_per_atom": 27, "magnetic_order": "ferromagnetic"}, "notes_on_the_results": {"notes": ["By Löwdin's projections in the DFT code, O's p orbital along the axis of Vzz holds 1.68 electrons, and the two across it 1.67 each on average. These counts move charge from anions to cations, so they compare only between sites with like neighbours, and to about 0.03 electron. In our tests an imbalance of under 0.2 electron followed the gradient poorly.", "At Y1, Y2, Y3 and Rh, a coarser mesh of k-points may change the gradient by up to a quarter, or by 0.04 × 10²¹ V/m² where it is small.", "Where the asymmetry is near 1, Vzz's sign and axis say little.", "The remaining notes are on the crystal's structure and ground state.", "DFT often gives a metal weak moments that the real one lacks, so this one's may not be real."]}, "run_times": {"this_property": ["r²SCAN single point with electric field gradients (18 atoms, 448 k-points, spin-polarised): 7.5 min on 16 vCPUs (Intel Xeon).", "r²SCAN single point with electric field gradients on a coarser k-mesh as a check (18 atoms, 240 k-points, spin-polarised): 2.7 min on 16 vCPUs (Intel Xeon).", "r²SCAN single point, 2 runs (18 atoms, 240 k-points, spin-polarised): 2.1 to 3.1 min each on 16 vCPUs (AMD EPYC).", "Together these used 4.1 vCPU-hours."]}}